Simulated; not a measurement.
{"series": "Single impacts of Ar at 50 eV on Ge(100)-(2×1), with one Cl on each dimer atom, along the normal", "what_changes": "the aim", "about": "These values are gathered from the members' own records, and the series may have further members that aren't given here. A pair of members is compared in the methods that have both. The methods disagree on it if two put it in opposite orders, each by more than any stated margin, and it's otherwise too close to tell if one is within that margin. Signs are counted likewise. A percentage is null where the mean size is within the margin. Agreement between methods doesn't show that they're right.", "quantities": [{"quantity": "the share of its energy that the projectile takes away, in %", "methods_and_checks": ["Each value is from one trajectory of a neutral atom into a slab at rest, by Born–Oppenheimer dynamics in VASP in the functional that is named. It hasn't been checked against measurements. The periodic cells are small, which can change what leaves and the damage. Such cells were tested against much larger ones with Ar, on a learned potential. Where either cell lost an atom off its top, both lost as many in about 70%. The counts of broken bonds differed by 28% of their mean. Bonds are judged by distance."], "members": [{"member": "a point 0.1 Å from the highest Ge atom", "note": "In r²SCAN: The Ar is reflected, and keeps 1.53 eV (3.1% of its energy). Nothing else leaves within 410 fs. The computing time ran out before the impact was over, so the slab wasn't relaxed. The run in r²SCAN was stopped early, at 410 fs. Its own record lists a doubt.", "r²SCAN": 3.1}, {"member": "a point 0.1 Å from the highest atom, which is Cl", "note": "In r²SCAN: The Ar is reflected, and keeps 0.74 eV (1.5% of its energy). Knocked off the top: GeCl₂. Once relaxed, atoms of the slab that have moved by over 1 Å: 8 Ge and 6 Cl (the deepest began 5.5 Å beneath the host's top). The furthest move is 6.34 Å. Bonds between its remaining atoms that are broken: 11 Ge–Ge and 1 Ge–Cl. New ones: 20 Ge–Ge and 2 Ge–Cl (2.19 to 3.00 Å). Its own record lists a doubt.", "r²SCAN": 1.5, "PBEsol": 1.4, "RPBE": 1.9}, {"member": "a point 0.1 Å from the middle of the widest gap between the top atoms", "note": "In r²SCAN: The Ar is reflected, and keeps 4.12 eV (8.2% of its energy). Knocked out through the back: Ge. The impact reaches the slab's back, so the slab wasn't relaxed. Its own record lists a doubt.", "r²SCAN": 8.2}, {"member": "point 1 of an evenly scattered sequence", "note": "In r²SCAN: The Ar is reflected, and keeps 4.88 eV (9.8% of its energy). Nothing else leaves within 301 fs. Loose when it was stopped, with its fate open: GeCl₂ (2.7 Å above the host's top, going up with 0.2 eV along the normal) and Cl (6.7 Å above the host's top, going up with 1.2 eV along the normal). The computing time ran out before the impact was over, so the slab wasn't relaxed. The run in r²SCAN was stopped early, at 301 fs. Its own record lists a doubt.", "r²SCAN": 9.8}, {"member": "point 2 of an evenly scattered sequence", "note": "In r²SCAN: The Ar is reflected, and keeps 8.90 eV (17.8% of its energy). Knocked out through the back: Ge. The impact reaches the slab's back, so the slab wasn't relaxed. Its own record lists a doubt.", "r²SCAN": 17.8}]}, {"quantity": "the projectile's greatest depth beneath the host's highest atom, in Å", "methods_and_checks": ["Each value is from one trajectory of a neutral atom into a slab at rest, by Born–Oppenheimer dynamics in VASP in the functional that is named. It hasn't been checked against measurements."], "members": [{"member": "a point 0.1 Å from the highest Ge atom", "note": "The run in r²SCAN was stopped early, at 410 fs. Its own record lists a doubt.", "r²SCAN": -1.35}, {"member": "a point 0.1 Å from the highest atom, which is Cl", "note": "Its own record lists a doubt.", "r²SCAN": -2.93, "PBEsol": -2.93, "RPBE": -2.91}, {"member": "a point 0.1 Å from the middle of the widest gap between the top atoms", "note": "Its own record lists a doubt.", "r²SCAN": 1.41}, {"member": "point 1 of an evenly scattered sequence", "note": "The run in r²SCAN was stopped early, at 301 fs. Its own record lists a doubt.", "r²SCAN": 0.02}, {"member": "point 2 of an evenly scattered sequence", "note": "Its own record lists a doubt.", "r²SCAN": 1.52}]}, {"quantity": "the greatest kinetic energy of any of the slab's atoms, in eV", "methods_and_checks": ["Each value is from one trajectory of a neutral atom into a slab at rest, by Born–Oppenheimer dynamics in VASP in the functional that is named. It hasn't been checked against measurements."], "members": [{"member": "a point 0.1 Å from the highest Ge atom", "note": "The run in r²SCAN was stopped early, at 410 fs. Its own record lists a doubt.", "r²SCAN": 30.71}, {"member": "a point 0.1 Å from the highest atom, which is Cl", "note": "Its own record lists a doubt.", "r²SCAN": 29.1, "PBEsol": 30.05, "RPBE": 32.3}, {"member": "a point 0.1 Å from the middle of the widest gap between the top atoms", "note": "Its own record lists a doubt.", "r²SCAN": 35.53}, {"member": "point 1 of an evenly scattered sequence", "note": "The run in r²SCAN was stopped early, at 301 fs. Its own record lists a doubt.", "r²SCAN": 22.83}, {"member": "point 2 of an evenly scattered sequence", "note": "Its own record lists a doubt.", "r²SCAN": 29.53}]}, {"quantity": "the potential energy at the step with the greatest force on the projectile, in eV", "methods_and_checks": ["Single points in VASP on structures from one r²SCAN trajectory for each member, counted from the slab at rest and the projectile far away. All the methods share those structures, and what an impact leaves is partly chance, so their agreement doesn't make a jump between members a trend. No such energy has been checked against a measurement."], "members": [{"member": "a point 0.1 Å from the highest Ge atom", "note": "The run in r²SCAN was stopped early, at 410 fs. Its own record lists a doubt.", "r²SCAN": 20.95, "r²SCAN+rVV10": 20.79, "PBEsol": 19.82, "RPBE": 21.02}, {"member": "a point 0.1 Å from the highest atom, which is Cl", "note": "Its own record lists a doubt.", "r²SCAN": 26.67, "r²SCAN+rVV10": 26.55, "PBEsol": 25.61, "RPBE": 26.76}, {"member": "a point 0.1 Å from the middle of the widest gap between the top atoms", "note": "Its own record lists a doubt.", "r²SCAN": 34.37, "r²SCAN+rVV10": 34.14, "PBEsol": 33.0, "RPBE": 34.93}, {"member": "point 1 of an evenly scattered sequence", "note": "The run in r²SCAN was stopped early, at 301 fs. Its own record lists a doubt.", "r²SCAN": 17.67, "r²SCAN+rVV10": 17.51, "PBEsol": 16.6, "RPBE": 17.74}, {"member": "point 2 of an evenly scattered sequence", "note": "Its own record lists a doubt.", "r²SCAN": 32.45, "r²SCAN+rVV10": 32.22, "PBEsol": 31.12, "RPBE": 33.05}], "agreement": {"margin": 0.2, "all methods": {"on_each_member's_sign": {"agree": 5, "disagree": 0}, "on_each_pair's_order": {"agree": 10, "disagree": 0}}, "r²SCAN+rVV10 against r²SCAN": {"on_each_member's_sign": {"agree": 5, "disagree": 0}, "on_each_pair's_order": {"agree": 10, "disagree": 0}, "mean_difference": -0.18, "mean_absolute_difference_as_percent_of_the_mean_size": 0.7, "mean_absolute_difference_in_changes_between_members_as_percent_of_their_mean_size": 0.6}, "PBEsol against r²SCAN": {"on_each_member's_sign": {"agree": 5, "disagree": 0}, "on_each_pair's_order": {"agree": 10, "disagree": 0}, "mean_difference": -1.19, "mean_absolute_difference_as_percent_of_the_mean_size": 4.5, "mean_absolute_difference_in_changes_between_members_as_percent_of_their_mean_size": 2.0}, "RPBE against r²SCAN": {"on_each_member's_sign": {"agree": 5, "disagree": 0}, "on_each_pair's_order": {"agree": 10, "disagree": 0}, "mean_difference": 0.278, "mean_absolute_difference_as_percent_of_the_mean_size": 1.1, "mean_absolute_difference_in_changes_between_members_as_percent_of_their_mean_size": 3.5}}}]}